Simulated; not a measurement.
{"formula": "Mg2In3Ga4", "space_group": "P-1", "property": "electric field gradients and quadrupole couplings", "method": {"name": "r²SCAN", "program": "dft", "known_error": "In our tests on 74 crystals, 83 quadrupole couplings of various elements lay typically 10% from the measured ones, and within 25% four times in five, though small ones can be far off."}, "notes": ["The gradients are for atoms at rest. Vzz is the tensor's principal value of largest size. A coupling is the size of eQVzz/h, for the isotope's tabulated quadrupole moment Q (Stone, IAEA, INDC(NDS)-0833, 2021). A site's number counts its element's sites in the structure's order.", "Spin–orbit coupling is left out, which can move the gradients at and beside In. In our tests it moved some heavy elements' by next to nothing, and Bi's in Bi₂Se₃ by over half.", "At Mg, In1 and In2, a coarser mesh of k-points may change the gradient by up to a quarter, or by 0.04 × 10²¹ V/m² where it is small."], "caution": "Some of these results are doubtful; see the notes after them.", "values": {"sites": {"Mg": {"Vzz_1e21_V_per_m2": 1.23, "asymmetry": 0.99, "isotope": "25Mg", "quadrupole_coupling_size_MHz": 5.93, "highest_NQR_line_MHz": 1.57}, "In1": {"Vzz_1e21_V_per_m2": -8.71, "asymmetry": 0.33, "isotope": "115In", "quadrupole_coupling_size_MHz": 163, "highest_NQR_line_MHz": 26.9}, "In2": {"Vzz_1e21_V_per_m2": 8.37, "asymmetry": 0.93, "isotope": "115In", "quadrupole_coupling_size_MHz": 156, "highest_NQR_line_MHz": 24.1}, "Ga1": {"Vzz_1e21_V_per_m2": 5.38, "asymmetry": 0.52, "Vzz_axis": "at 87° to its shortest bond (to Ga)", "isotope": "69Ga", "quadrupole_coupling_size_MHz": 22.3, "highest_NQR_line_MHz": 11.6}, "Ga2": {"Vzz_1e21_V_per_m2": -3.91, "asymmetry": 0.92, "Vzz_axis": "at 79° to its shortest bond (to Ga)", "isotope": "69Ga", "quadrupole_coupling_size_MHz": 16.2, "highest_NQR_line_MHz": 9.15}}}, "structure": {"cell": {"a": 4.63, "b": 6.078, "c": 7.55, "alpha": 96.09, "beta": 101.33, "gamma": 108.64}, "sites": [["Mg", "2i", 0.0966, 0.4118, 0.687], ["In", "1a", 0, 0, 0], ["In", "2i", 0.3724, 1.0005, 0.6806], ["Ga", "2i", 0.2969, 0.54, 0.0857], ["Ga", "2i", 0.2906, 0.2988, 0.3716]], "relaxed_in": "r²SCAN", "starting_structure": "a calculated one from the Alexandria database"}, "ground_state": {"method": "r²SCAN", "program": "dft", "energy_above_hull_meV_per_atom": 85, "magnetic_order": "none"}, "notes_on_the_results": {"notes": ["By Löwdin's projections, Ga1's p orbital along the axis of Vzz holds 0.66 electrons, and the two across it 0.84 each on average; Ga2's p orbital along the axis of Vzz holds 0.94 electrons, and the two across it 0.74 each on average. These counts move charge from anions to cations, so they compare only between sites with like neighbours, and to about 0.03 electron. In our tests an imbalance of under 0.2 electron followed the gradient poorly.", "Where the asymmetry is near 1, Vzz's sign and axis say little.", "The remaining notes are on the crystal's structure and ground state.", "The crystal's relaxation moved far from the starting structure.", "Started from a learned potential's guess instead, DFT relaxes the crystal into another form, with space group C2/m and 21.72 Å³ per atom, which is 49 meV per atom lower, and which the energy above the hull doesn't count."]}, "run_times": {"this_property": ["r²SCAN single point with electric field gradients, 2 runs (9 atoms): 34 s (2,200 k-points) and 37 s (1,050 k-points) on 16 vCPUs.", "r²SCAN single point (9 atoms, 462 k-points): 26 s on 16 vCPUs (Intel Xeon).", "Together these used 26 vCPU-minutes."]}}